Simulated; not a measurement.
{"formula": "TlScSe2", "space_group": "R-3m", "property": "refractive index and optical absorption", "method": {"name": "r²SCAN+rVV10 by independent particles, moved to HSE06's gap, without excitons, local fields, phonons or spin–orbit coupling", "program": "dft", "known_error": "In our tests on 54 crystals with direct gaps over 1.2 eV, it missed the refractive index measured below the gap by 3% on average, while Abbe numbers were about a quarter too high, and absorption near the edge was often only half the measured."}, "notes": ["If p, d or f levels of Tl form a band edge, spin–orbit coupling mixes them, which can brighten a weak or forbidden transition, though not one that parity forbids, and can shrink the spread between polarisations.", "The onsets share the error of HSE06's gap. In our tests on 150 semiconductors to which it gave 1 to 4 eV, HSE06 missed the measured gap by 0.3 eV on average, and was up to about 1 eV too narrow in ionic ones.", "Coordinates of k are in the reciprocal axes of the conventional cell.", "The remaining notes are on the crystal's structure and ground state.", "Without spin–orbit coupling, a narrow gap in r²SCAN+rVV10 of a compound of Sb, Te, Hg or Tl can be too wide as well as too narrow.", "With spin–orbit coupling a gap in r²SCAN+rVV10 is usually too narrow, so it needn't be nearer the real one than the gap without."], "caution": "Some of these results are doubtful; see the notes after them.", "structure": {"cell": {"a": 3.931, "c": 22.995}, "sites": [["Tl", "3a", 0, 0, 0], ["Sc", "3b", 0, 0, 0.5], ["Se", "6c", 0, 0, 0.232]], "relaxed_in": "r²SCAN+rVV10", "starting_structure": "a calculated one from the Materials Project"}, "values": {"refractive_index_at_long_wavelengths": 2.89, "electronic_permittivity": 8.35, "refractive_index_at_589_nm": 3.23, "refractive_index_at_589_nm_by_polarisation": {"across c": 3.16, "along c": 3.36}, "birefringence_at_long_wavelengths": 0.144, "birefringence_at_589_nm": 0.198, "abbe_number": null, "onset_of_direct_absorption_at_1_per_μm_eV": 2.49, "onset_above_band_gap_eV": 1.47, "onset_of_direct_absorption_at_10_per_μm_eV": 2.93, "direct_absorption_at_589_nm_per_μm": 0.059, "efficiency_of_an_ideal_solar_cell_0.5_μm_thick_by_direct_absorption_percent": 4.5}, "ground_state": {"method": "r²SCAN+rVV10", "program": "dft", "energy_above_hull_meV_per_atom": 0, "magnetic_order": "none"}, "notes_on_the_results": {"notes": ["Every transition is moved up by 0.59 eV, which makes the least direct gap 1.94 eV, as in HSE06. The band gap in HSE06 is 1.02 eV, and without phonons nothing is absorbed between the two.", "The transition across r²SCAN+rVV10's least direct gap, at the zone-boundary point k = (0, 0, 1.5), is weak: its Kane energy 2|p|²/m is 0.04 eV, as a mean over polarisations (0.06 across c and 0.00 along c). That is summed over the 2 transitions within about 0.03 eV of the lowest. The first transition at that point whose mean Kane energy is 1 eV or more lies 1.05 eV higher.", "Direct absorption that is under 1 per μm, but can still matter in a thick piece, begins at the least direct gap of 1.94 eV.", "Some polarisation reaches 1 per μm at 2.38 eV, and at 2.77 eV all of them do, a spread of 0.39 eV. By axis, it is first reached at 2.77 eV across c and 2.38 eV along c.", "Up to 9 eV, the mean ε₂, smoothed, has a peak of 17 at 4.7 eV.", "Light of 589 nm lies above the direct gap, so the index there is the real part of a complex one, which we haven't tested and which can change fast with the wavelength. The mean index rises by 0.3592 from 656 to 486 nm, for an Abbe number of 6.2, which doesn't count, since the crystal absorbs at or near those wavelengths.", "Sunlight (AM1.5G) offers 47.1 mA/cm² above the band gap of 1.02 eV, of which a film 500 nm thick on a mirror, with no reflection at its front, absorbs 7.2 by direct transitions. With only the radiative loss of a perfect absorber with that gap, a film's efficiency would be 4.5%. With so indirect a gap a real film also absorbs with a phonon's help, as silicon does, and could be far more efficient.", "Spin–orbit coupling, which is left out, narrows the least direct gap by 0.07 eV, and may move the onsets by as much."]}, "run_times": {"this_property": ["HSE06 single point with band energies (4 atoms, 196 k-points, bands at 3 k-points): 15 s on 16 vCPUs (AMD EPYC).", "r²SCAN+rVV10 single point with independent-particle optics, 2 runs (4 atoms, 392 k-points): 12 s (1 k-point for the optics, 12 empty bands) and 82 s (25 empty bands) on 4 vCPUs (AMD EPYC).", "Together these used 10 vCPU-minutes."]}}